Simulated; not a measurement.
{"formula": "WIr2", "space_group": "Pnma", "property": "Mössbauer parameters", "of": {"nucleus": "193Ir"}, "method": {"name": "r²SCAN", "program": "dft", "known_error": "These runs use's own PAW data, which differ from the ground state's."}, "notes": ["Spin–orbit coupling is left out, which can move the gradients at and beside W and Ir. In our tests it moved some heavy elements' by next to nothing, and Bi's in Bi₂Se₃ by over half."], "values": {"sites": {"Ir1": {"isomer_shift_mm_per_s": 0.57, "quadrupole_splitting_mm_per_s": -1.76, "Vzz_1e21_V_per_m2": -11.0, "asymmetry": 0.44, "Vzz_axis": "along b"}, "Ir2": {"isomer_shift_mm_per_s": 0.52, "quadrupole_splitting_mm_per_s": 1.41, "Vzz_1e21_V_per_m2": 9.17, "asymmetry": 0.03, "Vzz_axis": "along its bonds to Ir and W"}}, "mean_isomer_shift_mm_per_s": 0.54}, "structure": {"cell": {"a": 4.801, "b": 4.381, "c": 8.346}, "sites": [["W", "4c", 0.1703, 0.25, 0.1569], ["Ir", "4c", 0.1571, 0.25, 0.8281], ["Ir", "4c", 0.1666, 0.25, 0.4932]], "relaxed_in": "r²SCAN", "starting_structure": "a calculated one from the Alexandria database"}, "ground_state": {"method": "r²SCAN", "program": "dft", "energy_above_hull_meV_per_atom": 0, "magnetic_order": "none"}, "notes_on_the_results": {"notes": ["The parameters are for atoms at rest. Velocities are for the γ ray of 73 keV. The splitting has the sign of eQVzz, for the ground level's tabulated quadrupole moment Q of +751 mb (Stone, IAEA, INDC(NDS)-0833, 2021). A site's number counts its element's sites in the structure's order.", "By Löwdin's projections in the DFT code, Ir1's d orbitals hold 7.86 electrons, and dxy + dx²−y² − (dxz + dyz)/2 − dz² is +0.02, with z along the axis of Vzz; Ir2's d orbitals hold 7.87 electrons, and dxy + dx²−y² − (dxz + dyz)/2 − dz² is 0.00, with z along the axis of Vzz. These counts move charge from anions to cations, so they compare only between sites with like neighbours, and to about 0.03 electron. A positive imbalance makes Vzz more positive, but uneven p orbitals, which aren't counted, often outweigh it.", "The isomer shift is against Ir metal, from the density at the nucleus by a straight line that is fitted to the measured shifts of 7 sites. So few sites make the known error itself unsure, and five of them are complex ions, which we calculated in salts of our own choice."]}, "run_times": {"this_property": ["r²SCAN single point with electric field gradients (12 atoms, 1,080 k-points): 2.5 min on 4 vCPUs (Intel Xeon).", "r²SCAN single point with electric field gradients on a coarser k-mesh as a check (12 atoms, 500 k-points): 88 s on 4 vCPUs (Intel Xeon).", "r²SCAN single point (12 atoms, 500 k-points): 41 s on 4 vCPUs (AMD EPYC).", "Together these used 19 vCPU-minutes."]}}